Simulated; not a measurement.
{"material": "amorphous Sb₅₀Ge₁₇Se₃₃", "nominal_atomic_percent": {"Ge": 17.0, "Sb": 50.0, "Se": 33.0}, "how_its_cells_were_made": "A learned potential (a NEP) cooled 6 melts of about 100 atoms (starting temperature 1200 K) at 0.7 K/ps, under 0.3 GPa, and another, PET-MAD, annealed them. VASP, in r²SCAN+rVV10 without spin, then relaxed each glass's atoms and volume at 0 K. The melts were cooled under a load, which was chosen to bring six trial glasses near their measured densities. So fast a quench leaves more disorder than a real glass has, and the composition may really crystallise or unmix.", "cell": "Number 3 of 6. One cell's values scatter about the glass's.", "atoms_in_the_cell": {"Ge": 17, "Sb": 50, "Se": 33}, "structure": {"method": "A learned potential's quench, last relaxed in r²SCAN+rVV10 by our DFT code.", "cubic_cell_side_angstrom": 14.377, "positions_angstrom": {"Ge": [[1.59, 9.84, 9.84], [9.68, 0.47, 3.28], [6.27, 13.47, 13.36], [6.4, 6.51, 11.22], [2.88, 5.89, 2.15], [0.21, 7.17, 6.7], [7.81, 2.9, 0.3], [8.21, 14.04, 10.56], [9.25, 0.89, 0.84], [0.65, 5.92, 10.47], [4.49, 13.4, 6.08], [2.24, 11.92, 8.52], [2.4, 2.6, 0.97], [1.49, 7.58, 8.83], [11.32, 3.39, 4.43], [6.14, 1.6, 13.26], [0.81, 13.39, 5.29]], "Sb": [[3.44, 11.84, 11.93], [6.56, 2.1, 8.19], [11.21, 8.18, 2.78], [12.86, 13.15, 7.72], [2.32, 5.46, 12.61], [6.55, 3.65, 2.62], [3.09, 4.28, 7.68], [13.93, 10.28, 11.55], [1.39, 8.12, 13.47], [0.1, 0.04, 11.82], [4.01, 5.86, 4.57], [3.42, 8.3, 5.97], [3.33, 8.3, 1.21], [14.09, 8.01, 4.02], [8.72, 3.79, 7.48], [11.83, 4.97, 13.12], [5.96, 9.63, 5.88], [4.0, 6.91, 8.41], [12.64, 6.93, 11.2], [13.41, 1.22, 1.94], [7.32, 9.87, 1.72], [8.79, 2.67, 4.64], [3.43, 9.01, 11.61], [0.27, 5.05, 2.12], [12.67, 12.66, 10.49], [13.03, 1.9, 5.81], [9.09, 5.84, 13.49], [6.27, 7.9, 3.62], [11.36, 1.22, 8.09], [11.08, 7.23, 8.76], [1.54, 0.17, 9.25], [6.56, 0.74, 5.48], [11.31, 10.56, 14.22], [4.39, 4.35, 0.63], [12.73, 5.28, 7.39], [9.93, 10.73, 2.4], [1.2, 2.57, 3.35], [3.68, 2.2, 12.25], [0.3, 11.09, 1.93], [10.7, 2.87, 11.48], [8.47, 6.3, 4.63], [10.21, 12.95, 12.05], [11.0, 10.92, 6.94], [12.16, 14.12, 4.09], [8.09, 8.48, 7.83], [6.26, 12.46, 2.56], [8.31, 12.89, 4.51], [11.34, 0.83, 13.46], [4.07, 11.52, 4.21], [7.33, 9.43, 12.99]], "Se": [[11.77, 5.66, 5.01], [9.2, 10.8, 8.75], [7.98, 14.27, 8.19], [3.94, 0.62, 10.21], [1.05, 12.03, 13.03], [6.57, 12.44, 11.23], [4.68, 11.9, 14.25], [8.37, 13.05, 0.08], [6.07, 7.2, 13.54], [1.32, 11.22, 6.44], [12.69, 9.25, 8.15], [8.43, 5.41, 10.84], [9.59, 8.58, 5.45], [2.05, 9.18, 3.32], [12.74, 12.6, 0.81], [7.0, 5.71, 6.89], [12.86, 2.09, 10.14], [6.42, 8.71, 10.21], [1.06, 3.83, 9.23], [2.77, 0.57, 14.17], [9.78, 6.25, 1.92], [1.54, 5.15, 5.7], [5.14, 1.59, 3.38], [12.88, 8.59, 0.69], [0.55, 3.85, 14.13], [13.26, 10.52, 4.1], [7.57, 1.83, 11.33], [4.66, 4.99, 10.77], [4.62, 12.13, 8.16], [9.72, 8.37, 12.8], [11.72, 3.24, 2.04], [2.6, 0.45, 6.24], [1.96, 13.03, 3.02]]}}, "density": {"method": "The volume that VASP's r²SCAN+rVV10 gave after the learned potential's quench.", "known_error": "It was about 4% under the measured density in 32 chalcogenide glasses and films.", "g_per_cm3": 5.55}, "thermal_conductivity": {"method": "Calculated by the harmonic theory of Allen and Feldman, in r²SCAN+rVV10 without spin, by our plane-wave PAW DFT code. That relaxed the cell's atoms again at its volume, to 0.003 eV/Å, and found its force constants by perturbation theory, at 300 eV and Γ. They were interpolated to 4×4×4 wavevectors. The long-ranged forces of the Born charges are left out in this cell, where the filled and empty levels at that k-point, which may be a defect's, lie within 0.5 eV, and the levels there are smeared by 0.05 eV. A mode's diffusivity sums its couplings to the others by the heat flux, and we gave that sum's delta function a Gaussian's standard deviation of 0.35 meV, which is four spacings of the lower half of the modes. The modes have Bose–Einstein statistics, and the structure is frozen at every temperature. Anharmonicity, the long free paths of sound waves, any electrons' heat and a film's interfaces are left out.", "known_error": "It usually reads low, and it failed its check on changes. For about 35 chalcogenide glasses and films at room temperature, it gave a median of about 0.75 of the measured value, and 0.6 to 1.15 for eight in ten. Most bulk selenides read about 0.7, as did Ge₂Sb₂Te₅, the best-measured film, while one laboratory's films and two Te-rich glasses mostly read high. It followed the changes among bulk Ge–Ga–Se glasses, but among like tellurides it did worse than assuming none. Other temperatures are unchecked, and many such glasses soften or crystallise below 600 K.", "at_300_k_w_per_m_k": 0.169, "along_x_y_and_z_at_300_k_w_per_m_k": [0.185, 0.138, 0.183], "by_temperature_w_per_m_k": {"100 K": 0.156, "150 K": 0.164, "200 K": 0.167, "250 K": 0.168, "300 K": 0.169, "400 K": 0.17, "500 K": 0.17, "600 K": 0.17}}, "run_times": ["r²SCAN+rVV10 relaxation, perturbation theory and Allen–Feldman sums in our DFT code (100 atoms): 982 s on 16 vCPUs (AMD EPYC)."]}